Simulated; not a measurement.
{"formula": "LuScO3", "space_group": "P6_3/mmc", "property": "effective masses", "method": {"name": "r²SCAN without spin–orbit coupling or phonons, as the bare bands' conductivity masses, averaged over each edge's carriers at 300 K", "program": "The DFT code and BoltzTraP2 26.3.1", "known_error": "In our tests against HSE06 with spin–orbit coupling, r²SCAN's mean masses were 8% off for the electrons of 12 semiconductors and 13% off for the holes of nine, which were mostly too light."}, "notes": ["A carrier's mass is the harmonic mean over directions.", "The distance to the next band is the least at one k-point, among the states within 0.1 eV of the edge.", "r²SCAN puts lutetium's filled 4f level too high, so it may form the valence top here or mix into it, where a real crystal's doesn't.", "Values are capped at 50 mₑ. A heavier mass is only rough, and the interpolation's noise can make it far too light.", "The remaining notes are on the crystal's structure and ground state.", "The gap in r²SCAN is typically 20 to 30% too narrow, by our tests."], "caution": "The crystal's structure or ground state is in some doubt; see the notes after the results.", "structure": {"cell": {"a": 3.508, "c": 12.288}, "sites": [["Lu", "2a", 0, 0, 0], ["Sc", "2c", "1/3", "2/3", 0.25], ["O", "2b", 0, 0, 0.25], ["O", "4f", "1/3", "2/3", 0.0816]], "relaxed_in": "r²SCAN", "starting_structure": "a calculated one from the Alexandria database"}, "values": {"electron_mass_mₑ": 0.89, "electron_masses_by_direction_mₑ": {"in the ab plane": 0.59, "along c": "over 50"}, "electron_density_of_states_mass_mₑ": 4.1, "effective_density_of_conduction_states_at_300_K_per_cm3": 2e+20, "conduction_bottom_at": "K", "distance_to_the_next_conduction_band_eV": 0.0, "hole_mass_mₑ": 1.4, "hole_masses_by_direction_mₑ": {"in the ab plane": 2.4, "along c": 0.76}, "hole_density_of_states_mass_mₑ": 1.6, "effective_density_of_valence_states_at_300_K_per_cm3": 5.3e+19, "valence_top_at": "Γ", "distance_to_the_next_valence_band_eV": 0.15}, "ground_state": {"method": "r²SCAN", "program": "dft", "energy_above_hull_meV_per_atom": 59, "magnetic_order": "none"}, "notes_on_the_results": {"notes": ["Electrons, whose edge lies at K: 0.59 mₑ in the ab plane and 340 along c, with a harmonic mean of 0.89. Their density-of-states mass, with all bands and valleys, is 4.05 mₑ. Two bands meet at the edge.", "The remaining notes are on the crystal's structure and ground state.", "Another structure of this formula, one from the Materials Project in space group Pnma, lies 16 meV per atom below the crystal."]}, "run_times": {"this_property": ["r²SCAN single point with band energies, 3 runs (10 atoms, 98 k-points): from 9 s (bands at 57 k-points) to 20 s (bands at 170 k-points) on 4 vCPUs (AMD EPYC), summing to 47 s.", "r²SCAN single point with band energies, 2 runs (10 atoms, 98 k-points, bands at 320 k-points): 9 to 15 s each on 16 vCPUs (AMD EPYC).", "BoltzTraP2, band interpolation and Boltzmann transport (10 atoms, 8 bands, 338 irreducible k-points): 7 s on 4 vCPUs (Intel Xeon).", "Together these used 10 vCPU-minutes."]}}